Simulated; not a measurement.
{"material": "amorphous As₄₁Se₅₉", "family": "selector and phase-change alloys", "design": {"base": "As", "second": "Se", "second_percent": 59, "third": null, "third_percent": 0, "fourth": null, "fourth_percent": 0}, "nominal_atomic_percent": {"As": 41.0, "Se": 59.0}, "method": "One cell of this glass, which learned potentials quenched from the melt and DFT then relaxed. One cell's values scatter about the glass's. The melts were cooled under a load, which was chosen to bring six trial glasses near their measured densities. So fast a quench leaves more disorder than a real glass has, and the composition may really crystallise or unmix. VASP then calculated the cells in r²SCAN+rVV10 at one k-point, without spin. A cell counts as relaxed if no force is over 0.15 eV/Å. A learned potential proposes how the ions follow a strain or a field, and directions in which it slides are pinned. That can leave one cell's modulus a fifth too high. The moduli are Voigt's averages, an upper bound. Neighbours are counted within 0.4 Å of the sum of their covalent radii but not across four-membered rings, and their means are over the atoms. The mean bond length averages each kind of bond's median. The formation energy is from the elements' crystals and molecules, whose runs had their own cutoff and k-meshes, with no correction. The electrons' responses are plain r²SCAN's. The spectrum is of independent electrons on a finer mesh, with the empty bands raised by HSE06's shift. Tauc's line is fitted where α is 100,000 to 400,000 per cm. The index is at 1550 nm, from that spectrum alone. The index leaves out the defects' absorption, below the Tauc gap or under 0.25 eV in r²SCAN. A nearly gapless cell's index can be a fifth from the others'.", "check_against_measurements": {"summary": "Against measurements on chalcogenide films and glasses, this method's mean error, and its root-mean-square error in a change, were: density 3% low and 4% (32 cases, and 1 with no value); Young's modulus 14% low and 20% (32 cases); index 7% high and 11% (18 cases); dielectric constant κ 4% high and 24% (8 cases, and 2 with no value); Tauc gap 22% low and 29% (27 cases). Over amorphous materials of all sorts, they were 1% high and 2% for 50 bond lengths, and 1% high and 13% for 53 coordination numbers. Between like materials the Tauc gap did no better than predicting no change. There were too few cases to judge dielectric constant κ. No formation energy or thermal conductivity was compared.", "properties": {"density": {"bar": "met", "least_change_taken_as_resolved": "10%"}, "Young's modulus": {"bar": "missed, with an error in a change of 20%, against a bar of 13% and 44% for predicting no change", "least_change_taken_as_resolved": "22%"}, "refractive index": {"bar": "missed, with an error in a change of 11%, against a bar of 3.5% and 22% for predicting no change", "least_change_taken_as_resolved": "13%"}, "mean bond length": {"bar": "missed, with an error in a change of 2.7% among films, against a bar of 2% and 22% for predicting no change", "least_change_taken_as_resolved": "4%"}, "mean coordination number": {"bar": "missed, with an error in a change of 13% (15% among films), against a bar of 10% and 69% for predicting no change", "least_change_taken_as_resolved": "17%"}}, "failed": {"Tauc gap, between like materials": "an error in a change of 29%, against a bar of 9% and 24% for predicting no change"}}, "atoms_in_the_cell": {"As": 40, "Se": 58}, "density_g_per_cm3": 4.498, "youngs_modulus_gpa": 16.458, "mean_coordination": 2.429, "mean_bond_length_angstrom": 2.428, "formation_energy_ev_per_atom": -0.044, "bulk_modulus_gpa": 14.372, "shear_modulus_gpa": 6.286, "failures": [], "structure_from_the_learned_potential": {"cubic_cell_side_angstrom": 14.138, "positions_angstrom": {"As": [[7.449, 12.76, 8.284], [1.927, 2.197, 4.691], [10.261, 5.915, 13.588], [0.678, 1.674, 11.814], [13.637, 14.026, 2.178], [10.565, 2.56, 4.537], [1.824, 4.445, 10.017], [3.295, 0.908, 3.028], [0.151, 8.853, 8.901], [11.617, 9.601, 12.588], [3.967, 4.08, 7.164], [0.497, 0.182, 9.63], [3.01, 7.993, 3.132], [14.112, 3.383, 1.331], [12.37, 8.996, 6.258], [7.481, 13.497, 14.03], [4.922, 7.104, 5.635], [5.749, 13.535, 5.181], [7.054, 2.583, 9.804], [7.358, 5.277, 6.962], [0.062, 9.45, 3.68], [9.134, 13.924, 11.213], [5.592, 4.331, 0.854], [6.365, 10.143, 13.816], [8.4, 2.14, 2.043], [10.794, 4.545, 2.988], [2.736, 8.155, 10.604], [2.196, 5.055, 13.668], [10.903, 5.42, 10.444], [13.924, 11.967, 13.126], [3.787, 13.048, 10.191], [4.141, 1.616, 7.515], [12.677, 1.064, 7.136], [5.273, 6.574, 12.412], [3.222, 11.491, 13.109], [10.329, 10.836, 8.78], [7.18, 8.392, 3.24], [8.411, 11.081, 5.101], [9.305, 7.369, 10.283], [10.681, 8.593, 3.721]], "Se": [[13.821, 3.352, 10.391], [5.28, 4.173, 12.585], [3.515, 13.053, 4.421], [13.554, 10.702, 7.426], [3.531, 1.535, 9.802], [6.782, 13.776, 11.696], [12.297, 13.969, 9.209], [4.541, 6.672, 10.11], [13.221, 11.808, 1.317], [8.71, 7.533, 12.55], [12.985, 0.85, 12.888], [11.726, 3.287, 1.132], [8.203, 2.125, 4.455], [10.089, 9.159, 7.097], [3.304, 4.136, 1.515], [6.749, 7.62, 7.134], [1.501, 12.177, 9.737], [6.124, 2.014, 1.281], [9.311, 1.707, 9.73], [9.743, 4.109, 12.083], [1.851, 9.829, 2.098], [8.658, 4.528, 1.913], [3.684, 3.902, 4.791], [4.415, 10.628, 11.26], [13.229, 7.166, 7.548], [14.127, 3.256, 3.759], [9.185, 12.889, 6.592], [14.002, 9.492, 12.825], [6.331, 6.201, 3.856], [9.191, 7.842, 2.005], [6.583, 1.801, 7.571], [11.77, 11.975, 12.076], [1.703, 4.698, 7.622], [3.226, 7.208, 13.62], [0.821, 6.518, 10.709], [7.088, 12.367, 3.523], [9.53, 0.558, 13.486], [5.586, 11.9, 6.978], [4.88, 11.676, 0.76], [0.145, 13.191, 4.374], [8.452, 11.255, 0.137], [12.512, 8.43, 2.209], [10.344, 11.017, 3.66], [7.541, 4.952, 9.365], [5.962, 8.258, 1.205], [11.268, 8.954, 10.219], [8.013, 10.652, 9.413], [3.406, 13.805, 12.419], [1.77, 0.163, 1.357], [2.475, 8.784, 8.283], [0.349, 5.76, 0.901], [12.211, 6.384, 12.246], [1.139, 7.487, 4.586], [0.935, 0.97, 7.407], [4.411, 9.265, 4.715], [10.744, 3.781, 6.608], [9.648, 5.838, 6.34], [12.253, 13.402, 5.518]]}}, "structure_relaxed_by_dft": {"cubic_cell_side_angstrom": 14.09, "positions_angstrom": {"As": [[7.43, 12.754, 8.388], [1.992, 2.116, 4.637], [10.3, 5.905, 13.597], [0.588, 1.73, 11.708], [13.614, 13.938, 2.231], [10.476, 2.517, 4.601], [1.752, 4.385, 9.764], [3.305, 0.883, 2.894], [0.187, 8.88, 8.782], [11.528, 9.624, 12.555], [3.978, 4.017, 7.107], [0.429, 0.052, 9.642], [2.995, 8.028, 3.109], [0.042, 3.374, 1.362], [12.258, 8.947, 6.189], [7.435, 13.444, 14.009], [4.855, 7.142, 5.658], [5.763, 13.528, 5.184], [7.066, 2.581, 9.819], [7.313, 5.287, 6.937], [14.066, 9.443, 3.609], [9.143, 13.904, 11.226], [5.7, 4.416, 0.827], [6.343, 10.061, 13.788], [8.386, 2.15, 2.111], [10.841, 4.5, 3.037], [2.684, 8.111, 10.423], [2.253, 5.092, 13.628], [10.833, 5.335, 10.43], [13.91, 11.874, 13.124], [3.724, 12.961, 10.138], [4.139, 1.553, 7.496], [12.588, 0.972, 7.091], [5.226, 6.713, 12.302], [3.222, 11.407, 13.039], [10.303, 10.779, 8.797], [7.125, 8.393, 3.292], [8.429, 11.085, 5.178], [9.24, 7.31, 10.282], [10.609, 8.516, 3.694]], "Se": [[13.696, 3.304, 10.174], [5.261, 4.312, 12.526], [3.574, 12.996, 4.298], [13.462, 10.67, 7.322], [3.433, 1.491, 9.75], [6.766, 13.814, 11.667], [12.189, 13.802, 9.148], [4.511, 6.641, 9.982], [13.1, 11.748, 1.345], [8.665, 7.501, 12.544], [12.871, 0.914, 12.817], [11.755, 3.202, 1.192], [8.085, 2.272, 4.518], [9.982, 9.142, 7.079], [3.403, 4.427, 1.566], [6.72, 7.637, 7.13], [1.454, 12.004, 9.813], [6.138, 2.079, 1.25], [9.33, 1.739, 9.729], [9.695, 4.08, 12.142], [1.802, 9.875, 2.087], [8.722, 4.552, 1.955], [3.893, 3.67, 4.731], [4.486, 10.583, 11.211], [13.107, 7.146, 7.565], [0.091, 3.307, 3.794], [9.195, 12.907, 6.729], [13.898, 9.411, 12.812], [6.281, 6.184, 3.914], [9.085, 7.873, 1.971], [6.573, 1.769, 7.597], [11.799, 11.981, 11.977], [1.667, 4.61, 7.363], [3.132, 7.323, 13.449], [0.804, 6.465, 10.497], [7.146, 12.376, 3.562], [9.521, 0.533, 13.525], [5.63, 11.873, 6.985], [4.844, 11.619, 0.752], [0.19, 13.082, 4.392], [8.427, 11.208, 0.107], [12.418, 8.284, 2.167], [10.294, 10.961, 3.654], [7.493, 4.949, 9.35], [5.867, 8.225, 1.269], [11.23, 8.891, 10.214], [8.005, 10.632, 9.52], [3.414, 13.751, 12.361], [1.775, 0.012, 1.295], [2.49, 8.752, 8.083], [0.391, 5.749, 0.945], [12.197, 6.328, 12.183], [1.137, 7.565, 4.594], [0.873, 0.787, 7.397], [4.45, 9.3, 4.667], [10.711, 3.766, 6.661], [9.613, 5.814, 6.333], [12.186, 13.283, 5.416]]}}, "run_times": ["melt and quench on a learned NEP in LAMMPS, and an anneal on PET-MAD-S 1.6, 6 runs (98 to 102 atoms): 763 to 797 s each on 4 vCPUs (Intel Xeon).", "r²SCAN+rVV10 relaxation in VASP, 6 runs (98 to 102 atoms): 481 to 1,914 s each on 16 vCPUs (AMD EPYC, Intel Xeon).", "r²SCAN response to a field in VASP, 4 runs (98 to 102 atoms): 1,562 to 3,164 s each on 16 vCPUs (AMD EPYC, Intel Xeon).", "r²SCAN+rVV10 force constants in VASP, 4 runs (98 to 102 atoms): 420 to 850 s each on 16 vCPUs (AMD EPYC, Intel Xeon).", "r²SCAN+rVV10 elastic constants in VASP, with no result: 609 s on 16 vCPUs (Intel Xeon).", "HSE06 levels in VASP, 4 runs (98 to 102 atoms): 153 to 207 s each on 16 vCPUs (AMD EPYC, Intel Xeon).", "r²SCAN optical spectrum in VASP, 4 runs (98 to 102 atoms): 365 to 640 s each on 16 vCPUs (AMD EPYC, Intel Xeon).", "r²SCAN+rVV10 elastic constants in VASP, 5 runs (98 to 102 atoms): 801 to 1,197 s each on 16 vCPUs (AMD EPYC, Intel Xeon)."]}